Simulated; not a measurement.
{"formula": "Ca2NbNi3As4", "space_group": "P-4m2", "property": "plasma frequency and Fermi velocity", "method": {"name": "r²SCAN", "program": "The DFT code and BoltzTraP2 26.3.1", "known_error": "In our tests on 28 metals, its plasma frequencies missed the measured ones by 13% in the median and were mostly too high, most of all in the magnets Fe and FeSn, at 1.7 and 2.6 times the measured."}, "notes": ["BoltzTraP2 interpolated the bands from 1904 irreducible k-points. The sums over the Fermi surface are at 300 K, without spin–orbit coupling. The plasma frequency is Drude's, unscreened. All electrons are taken to have one mean free path λ, which isn't calculated. Correlations that make electrons heavier are left out."], "values": {"plasma_frequency_eV": 3.06, "rms_fermi_velocity_1e5_m_per_s": 3.48, "resistivity_times_mean_free_path_1e-16_ohm_m2": 20.3, "lowest_plasma_frequency_eV": 1.63, "highest_plasma_frequency_eV": 3.56, "resistivity_times_mean_free_path_along_best_axis_1e-16_ohm_m2": 15.4, "resistivity_times_mean_free_path_along_worst_axis_1e-16_ohm_m2": 56.1}, "structure": {"cell": {"a": 4.132, "c": 10.097}, "sites": [["Ca", "2g", 0, 0.5, 0.2711], ["Nb", "1a", 0, 0, 0], ["Ni", "1b", 0.5, 0.5, 0], ["Ni", "2g", 0, 0.5, 0.6149], ["As", "1c", 0.5, 0.5, 0.5], ["As", "1d", 0, 0, 0.5], ["As", "2g", 0, 0.5, 0.8511]], "relaxed_in": "r²SCAN", "starting_structure": "a calculated one from the Alexandria database"}, "ground_state": {"method": "r²SCAN", "program": "dft", "energy_above_hull_meV_per_atom": 80, "magnetic_order": "none"}, "notes_on_the_results": {"notes": ["The plasma frequency is 3.56 eV in the ab plane and 1.63 along c, with a root mean square of 3.06. On their own k-mesh, these sums have 0.51 states per eV and atom at the Fermi level.", "The resistivity times λ is 15.4 × 10⁻¹⁶ Ω m² in the ab plane and 56.1 along c, with a harmonic mean of 20.3."]}, "run_times": {"this_property": ["r²SCAN single point with band energies (10 atoms, 256 k-points, bands at 56 k-points): 75 s on 4 vCPUs (Intel Xeon).", "r²SCAN single point with band energies, 9 runs (10 atoms, 256 k-points): from 9 s (bands at 126 k-points) to 49 s (bands at 320 k-points) on 16 vCPUs, summing to 4.9 min.", "BoltzTraP2, band interpolation and Boltzmann transport, 5 runs (10 atoms, 7 bands): from 3 s (56 irreducible k-points) to 34 s (1,904 irreducible k-points) on 4 vCPUs (AMD EPYC), summing to 53 s.", "Together these used 87 vCPU-minutes."]}}